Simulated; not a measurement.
{"title": "The resistivity that dilute F adds to VSi2", "method": "Plane-wave PAW DFT in our DFT code, at 570 eV with a Fermi–Dirac smearing of 0.1 eV. In a small cell of 72 sites, r²SCAN relaxed each defect from one or more shaken starts with no symmetry, and the lowest end was searched for lower electronic and magnetic states in each functional but LAK, which is run without spin, and only where r²SCAN finds no moment. A moment that gains under 0.01 eV is dropped. That form, and up to two within 0.2 eV of it, were then relaxed with their symmetry held in a large cell of 243 sites at the crystal's own lattice, which chose between them. The resistivity is that of a lone defect in the infinite metal, to all orders in the large cell's self-consistent potential (on 4×4×4 k-points), and is averaged over its equivalent sites and orientations. One at.% is one defect for each 100 of the crystal's atoms. PBEsol, RPBE and LAK take the same structure, scaled to their own volume of the crystal. It's the cold, dilute limit, with no phonons, clusters or Kondo effect, and with no spin–orbit coupling unless that is named.", "our tests": "In our r²SCAN tests on about ten symmetric defects in six good metals, a denser mesh or a smearing of 0.04 eV changed the resistivity by at most 2%, and a cell of half the size by at most 4% (or 5% for one very weak scatterer). On 28 impurities' places, about twice as many fresh starts of the same kinds found nothing lower by more than about 0.01 eV, but other kinds of start often did. The functionals' spread is no bound on the error. Every guest between the sites also had a separate search, which began with it in a host atom's place. That found a lower form for about one in twelve, all in compounds, and their records give that form or tell of it. About half of all the guests between the sites also had a wider search in VASP, which led to a form lower than ours for about 4% of them, so some of the rest probably have one too. Where H, B, C, N, O, F, P, S, Cl or Ar stands for a host atom, it was also searched from farther off that site. That found a lower form or pair at about one site in five, as their records say. Other guests had that search only in a few roomy hosts. About 600 of the searched sites also had a wider search in VASP, which led to a still lower form or pair at about 4% of them, so some of the rest probably have one too.", "lab check": "This method passed its lab check on elemental metals. The main method differed from the measured residual resistivities of 67 solutes and vacancies, in 12 elemental metals, by 30% on average, where our limit for passing is 35%. The 6 vacancies were off by a factor of 1.6 on average (5 too high), and the 12 solutes in cobalt by a factor of 1.6 on average (11 too low). The worst was a magnetic solute, too low by a factor of 4.9 in r²SCAN, but within a quarter in three other functionals. The main method differed from 6 less certain values, among them Ru's only two, by a factor of 2.3 on average. We found no measurement for Rh, Ir or a compound.", "host": {"formula": "VSi2", "structure": "C40", "space group": "P6_222 (180)", "a, b and c in r²SCAN, Å": [4.529, 4.529, 6.33]}, "defects": [{"defect": "F between the sites", "the added resistivity in the dilute limit, in µΩ·cm per at.%, as a mean over directions": {"r²SCAN": 50.6, "PBEsol": 47.5, "RPBE": 48.3, "LAK": 51.7}, "the methods' range, as % of their mean": 8, "that resistivity along each axis, in r²SCAN": {"a": 60.3, "c": 31.2}, "that resistivity from the small cell, in r²SCAN": {"relaxed": 47.2}, "the relaxed defect, in r²SCAN": {"nearest atoms' distances from it, Å (and those of their sites in the perfect crystal)": ["1 Si at 1.70 (1.16)", "1 V at 1.98 (1.77)", "1 V at 1.99 (1.83)"], "largest move of a host atom, Å": 0.54, "swelling of the crystal at a fixed number of sites, Å³, from the stress": 15.2, "Bader charge, e": -0.97, "host atoms' median Bader charges, e": {"V": 0.88, "Si": -0.44}}, "search": {"starts": 7, "of which ended in this form": 4, "next lowest ends, in r²SCAN": [{"eV higher, in the large cell": 0.16, "nearest atoms": {"Si": 2, "V": 1}, "shortest distance, Å": 1.74}]}, "doubts": ["Some of these results are doubtful; see the notes after them."], "notes_on_the_results": {"doubts": ["Defects add very much in this crystal, as they do in semimetals. The value is only the slope at vanishing concentration, with the pure, cold crystal's Fermi level. A whole at.% would shift and blur the bands, and may add far less, as it may at room temperature."]}}, {"defect": "F bound to a vacancy on the V site", "the added resistivity in the dilute limit, in µΩ·cm per at.%, as a mean over directions": {"r²SCAN": 78.7, "PBEsol": 72.1, "RPBE": 75.1, "LAK": 83.3}, "the methods' range, as % of their mean": 14, "that resistivity along each axis, in r²SCAN": {"a": 95.2, "c": 45.6}, "that resistivity from the small cell, in r²SCAN": {"relaxed": 77.3, "with the host's atoms left on their sites": 72.3}, "the relaxed defect, in r²SCAN": {"nearest atoms' distances from it, Å (and those of their sites in the perfect crystal)": ["1 Si at 1.76 (1.57)"], "largest move of a host atom, Å": 0.26, "distance from the site's middle, Å": 1.1, "swelling of the crystal at a fixed number of sites, Å³, from the stress": 5.4, "Bader charge, e": -0.96, "host atoms' median Bader charges, e": {"V": 0.88, "Si": -0.44}}, "search": {"starts": 7, "of which ended in this form": 5, "next lowest ends, in r²SCAN": [{"eV higher, in the large cell": 0.01, "nearest atoms": {"Si": 4}, "shortest distance, Å": 1.89}]}, "doubts": ["Some of these results are doubtful; see the notes after them."], "notes_on_the_results": {"doubts": ["Defects add very much in this crystal, as they do in semimetals. The value is only the slope at vanishing concentration, with the pure, cold crystal's Fermi level. A whole at.% would shift and blur the bands, and may add far less, as it may at room temperature.", "Another form lies within 0.04 eV, and may be the real one."]}}, {"defect": "F on the Si site", "the added resistivity in the dilute limit, in µΩ·cm per at.%, as a mean over directions": {"r²SCAN": 66.1, "PBEsol": 59.9, "RPBE": 62.2, "LAK": 71.0}, "the methods' range, as % of their mean": 17, "that resistivity along each axis, in r²SCAN": {"a": 73.8, "c": 50.7}, "that resistivity from the small cell, in r²SCAN": {"relaxed": 64.0, "with the host's atoms left on their sites": 58.4}, "the relaxed defect, in r²SCAN": {"nearest atoms' distances from it, Å (and those of their sites in the perfect crystal)": ["1 V at 2.08 (2.12)", "1 V at 2.09 (2.18)", "1 Si at 2.50 (2.38)", "1 Si at 2.55 (2.43)", "1 Si at 2.55 (2.46)", "1 Si at 2.59 (2.50)"], "largest move of a host atom, Å": 0.13, "distance from the site's middle, Å": 0.55, "swelling of the crystal at a fixed number of sites, Å³, from the stress": 2.4, "Bader charge, e": -0.79, "host atoms' median Bader charges, e": {"V": 0.88, "Si": -0.44}}, "search": {"starts": 7, "of which ended in this form": 3, "next lowest ends, in r²SCAN": [{"eV higher, in the large cell": 0.02, "nearest atoms": {"Si": 1, "V": 1}, "shortest distance, Å": 1.8}, {"eV higher, in the large cell": 0.17, "nearest atoms": {"V": 2, "Si": 2}, "shortest distance, Å": 2.04}]}, "doubts": ["Some of these results are doubtful; see the notes after them."], "notes_on_the_results": {"doubts": ["Defects add very much in this crystal, as they do in semimetals. The value is only the slope at vanishing concentration, with the pure, cold crystal's Fermi level. A whole at.% would shift and blur the bands, and may add far less, as it may at room temperature.", "Another form lies within 0.04 eV, and may be the real one."]}}], "where it sits": {"about": "Each place's energy over the lowest one's, in eV, with any host atom that it replaces returned to the crystal. Vibrations are left out, and this doesn't say how much dissolves. The energies depend on the host's chemical potentials, and are given at the two outer bounds, where one of its own point defects costs nothing. A compound that forms a second phase first can stop an eV or more short of either. A functional is left out if those defects lack it, or if in it they would form by themselves. A place that is lowest at both bounds is lowest at any composition, and otherwise these don't settle it.", "at the bound that is rich in V": {"between the sites": {"r²SCAN": 1.6, "PBEsol": 1.54, "RPBE": 1.59}, "bound to a vacancy on the V site": {"r²SCAN": 2.43, "PBEsol": 2.34, "RPBE": 2.23}, "on the Si site": {"r²SCAN": 0.0, "PBEsol": 0.0, "RPBE": 0.0}}, "at the bound that is rich in Si": {"between the sites": {"r²SCAN": 2.68, "PBEsol": 2.75, "RPBE": 2.6}, "bound to a vacancy on the V site": {"r²SCAN": 0.0, "PBEsol": 0.0, "RPBE": 0.0}, "on the Si site": {"r²SCAN": 2.84, "PBEsol": 2.97, "RPBE": 2.63}}, "halfway between those": {"between the sites": {"r²SCAN": 0.93, "PBEsol": 0.98, "RPBE": 0.98}, "bound to a vacancy on the V site": {"r²SCAN": 0.0, "PBEsol": 0.0, "RPBE": 0.0}, "on the Si site": {"r²SCAN": 0.21, "PBEsol": 0.32, "RPBE": 0.2}}}, "series": ["The resistivity of F between the sites in conductors for wiring (those whose own defects typically add over 60 µΩ·cm per at.%)", "The resistivity of foreign atoms between the sites of VSi2", "The resistivity of F in place of an atom in conductors for wiring (those whose own defects typically add over 60 µΩ·cm per at.%)", "The resistivity of foreign atoms on the V site of VSi2", "The resistivity of foreign atoms on the Si site of VSi2"], "structures, in r²SCAN": {"crystal": {"primitive vectors, Å": [[4.5288, 0.0, 0.0], [-2.2644, 3.9221, 0.0], [0.0, 0.0, 6.3297]], "atoms, Å": ["V -1.1322 1.961 1.0549", "V 1.1322 1.961 5.2747", "V 2.2644 0 3.1648", "Si 2.2644 2.6445 3.1648", "Si -1.158 3.2833 5.2747", "Si 1.158 3.2833 1.0549", "Si 0 1.2775 3.1648", "Si 3.4224 0.6388 5.2747", "Si 1.1064 0.6388 1.0549"], "supercell, in primitive vectors": [[3, 0, 0], [0, 3, 0], [0, 0, 3]]}, "F between the sites": {"place in the crystal, Å": [-0.263, 2.954, 4.621], "nearest atoms, from there": ["F 0 0 0", "Si -1.318 0.457 0.971", "V 0.291 1.106 -1.617", "V 1.496 -1.105 0.711", "Si 1.518 1.756 0.669", "Si 0.298 -1.869 -1.54", "Si -0.836 -2.378 0.692", "Si -2.105 -0.321 -1.52", "Si 2.523 -0.306 -1.475", "Si 1.403 0.324 2.75", "V -0.885 -1.026 2.83", "V -0.884 2.937 0.66", "Si -2.006 2.227 -1.457", "V -3.154 -0.999 0.642", "Si -0.837 1.696 2.861", "Si 3.637 0.328 0.641", "Si 2.567 2.263 -1.472", "Si -3.255 1.713 0.609", "V -0.856 -0.99 -3.558", "V -1.993 -2.955 -1.455", "Si 1.43 0.321 -3.599", "Si 1.362 -2.349 2.793", "Si 0.262 3.651 -1.459", "Si 1.395 -3.63 0.671", "Si -0.918 1.623 -3.611", "V 2.54 -2.973 -1.459", "Si -3.145 0.321 2.794"]}, "F bound to a vacancy on the V site": {"place in the crystal, Å": [-1.132, 1.961, 1.055], "nearest atoms, from there": ["F -0.771 0.78 0.077", "Si -0.037 -1.221 -2.07", "Si 1.07 -0.593 2.07", "Si 0.056 1.27 -2.193", "Si 2.215 -1.298 -0.018", "Si 0.003 -2.567 0.019", "Si -1.093 0.603 2.255", "Si 2.27 1.329 0.011", "Si -2.328 -1.392 -0.021", "Si -2.426 1.359 -0.057", "Si 0.125 2.797 0.061", "V 2.271 0.015 -2.128", "V -1.147 -1.968 2.139", "V 1.163 1.983 2.166", "V -2.32 -0.024 -2.2", "Si -1.129 3.169 2.096", "Si -2.197 2.573 -2.109", "Si 2.225 -2.582 -2.113", "Si 1.122 -3.222 2.113", "Si -3.362 -0.675 2.105", "Si 3.385 0.692 2.11", "Si 2.299 2.596 -2.102", "Si -2.292 -2.605 -2.13", "V 0.008 3.891 -2.091", "V -3.374 1.938 2.099", "Si 1.123 -0.69 -4.222"]}, "F on the Si site": {"place in the crystal, Å": [2.264, 2.645, 3.165], "nearest atoms, from there": ["F -0.469 0.18 0.226", "V -1.142 -0.635 2.034", "Si 2.173 -1.308 -0.009", "Si -1.113 0.622 -2.201", "V 1.155 -0.681 -2.171", "Si 1.169 0.649 2.178", "V -2.235 1.257 0.029", "V 2.309 1.312 0.012", "Si 0.02 2.676 0.007", "V -0.012 -2.733 -0.003", "Si -2.317 -1.48 -0.022", "Si 1.078 1.866 -2.056", "Si -1.113 -1.958 -2.094", "Si 1.132 -1.975 2.086", "Si -1.124 1.978 2.146", "V -1.14 3.226 -2.096", "V 1.154 3.232 2.105", "V -3.391 -0.69 -2.113", "V 3.394 -0.678 2.111", "Si -1.169 -3.282 2.105", "Si 1.162 -3.284 -2.117", "Si 3.431 0.645 -2.107", "Si -3.431 0.648 2.105", "Si -1.104 0.632 4.21", "Si 1.103 0.638 -4.232"]}}, "run_times": ["r²SCAN relaxation of the perfect crystal in our DFT code (9 atoms): 11 s on 8 vCPUs (AMD EPYC).", "r²SCAN relaxations from several starts, without symmetry, in our DFT code, 3 runs (72 to 73 atoms): 1,982 to 4,294 s each on 16 vCPUs (AMD EPYC 9755, Intel Xeon 6975P-C).", "r²SCAN relaxation in our DFT code, in which at least one calculation stopped for want of memory, 6 runs: 218 to 586 s each on 16 vCPUs (AMD EPYC, Intel Xeon, Intel Xeon 6975P-C).", "r²SCAN relaxation in our DFT code, 6 runs (243 to 244 atoms): 28 to 39 s each on one H100.", "r²SCAN search for lower electronic states in our DFT code, 3 runs (72 to 73 atoms): 600 to 1,313 s each on 16 vCPUs (AMD EPYC 9755, Intel Xeon, Intel Xeon 6975P-C).", "PBEsol stresses of the perfect crystal, for its volume, in our DFT code (9 atoms): 23 s on 8 vCPUs (AMD EPYC).", "PBEsol search for lower electronic states in our DFT code, 3 runs (72 to 73 atoms): 278 to 531 s each on 16 vCPUs (Intel Xeon, Intel Xeon 6975P-C).", "RPBE stresses of the perfect crystal, for its volume, in our DFT code (9 atoms): 23 s on 8 vCPUs (AMD EPYC).", "RPBE search for lower electronic states in our DFT code, 3 runs (72 to 73 atoms): 178 to 471 s each on 16 vCPUs (AMD EPYC, AMD EPYC 9755, AMD EPYC 9R45).", "r²SCAN residual resistivity in our DFT code, in which at least one calculation stopped for want of memory, 3 runs: 116 to 203 s each on 16 vCPUs (AMD EPYC 9755, Intel Xeon, Intel Xeon 6975P-C).", "r²SCAN residual resistivity in our DFT code, 3 runs (243 to 244 atoms): 56 to 59 s each on one H100.", "PBEsol residual resistivity in our DFT code, in which at least one calculation stopped for want of memory, 3 runs: 78 to 171 s each on 16 vCPUs (AMD EPYC, Intel Xeon).", "PBEsol residual resistivity in our DFT code, 3 runs (243 to 244 atoms): 42 to 59 s each on one H100.", "RPBE residual resistivity in our DFT code, in which at least one calculation stopped for want of memory, 3 runs: 69 to 115 s each on 16 vCPUs (AMD EPYC 9R45, Intel Xeon, Intel Xeon 6975P-C).", "RPBE residual resistivity in our DFT code, 3 runs (243 to 244 atoms): 51 to 63 s each on one H100.", "LAK stresses of the perfect crystal, for its volume, in our DFT code (9 atoms): 27 s on 8 vCPUs (AMD EPYC).", "LAK residual resistivity in our DFT code, in which at least one calculation stopped for want of memory, 3 runs: 79 to 130 s each on 16 vCPUs (AMD EPYC, Intel Xeon).", "LAK residual resistivity in our DFT code, 3 runs (243 to 244 atoms): 56 to 74 s each on one H100.", "r²SCAN residual resistivity in our DFT code, 5 runs (72 to 73 atoms): 176 to 393 s each on 16 vCPUs (AMD EPYC, Intel Xeon, Intel Xeon 6975P-C).", "r²SCAN single point on the perfect supercell in our DFT code, 2 runs (72 to 243 atoms): 14 to 76 s each on 16 vCPUs (AMD EPYC).", "PBEsol single point on the perfect supercell in our DFT code (243 atoms): 58 s on 16 vCPUs (AMD EPYC).", "RPBE single point on the perfect supercell in our DFT code (243 atoms): 62 s on 16 vCPUs (AMD EPYC).", "r²SCAN stresses of the perfect crystal, for its volume, in our DFT code (9 atoms): 35 s on 8 vCPUs (AMD EPYC).", "r²SCAN relaxation in our DFT code (243 atoms): 1,363 s on 16 vCPUs (Intel Xeon)."]}